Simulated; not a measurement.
{"formula": "Nb5MoMn4", "space_group": "P4/mmm", "property": "plasma frequency and Fermi velocity", "method": {"name": "r²SCAN", "program": "The DFT code and BoltzTraP2 26.3.1", "known_error": "In our tests on 28 metals, its plasma frequencies missed the measured ones by 13% in the median and were mostly too high, most of all in the magnets Fe and FeSn, at 1.7 and 2.6 times the measured."}, "notes": ["BoltzTraP2 interpolated the bands from 6045 irreducible k-points. The sums over the Fermi surface are at 300 K, without spin–orbit coupling. The plasma frequency is Drude's, unscreened. All electrons are taken to have one mean free path λ, which isn't calculated. Correlations that make electrons heavier are left out."], "structure": {"cell": {"a": 3.086, "c": 15.474}, "sites": [["Nb", "1a", 0, 0, 0], ["Nb", "2g", 0, 0, 0.1964], ["Nb", "2g", 0, 0, 0.3935], ["Mo", "1d", 0.5, 0.5, 0.5], ["Mn", "2h", 0.5, 0.5, 0.0979], ["Mn", "2h", 0.5, 0.5, 0.2936]], "relaxed_in": "r²SCAN", "starting_structure": "a calculated one from the Alexandria database"}, "values": {"plasma_frequency_eV": 4.91, "rms_fermi_velocity_1e5_m_per_s": 5.76, "resistivity_times_mean_free_path_1e-16_ohm_m2": 12.8, "lowest_plasma_frequency_eV": 4.18, "highest_plasma_frequency_eV": 5.24, "resistivity_times_mean_free_path_along_best_axis_1e-16_ohm_m2": 11.3, "resistivity_times_mean_free_path_along_worst_axis_1e-16_ohm_m2": 17.8}, "ground_state": {"method": "r²SCAN", "program": "dft", "energy_above_hull_meV_per_atom": 87, "magnetic_order": "none"}, "notes_on_the_results": {"notes": ["The plasma frequency is 5.24 eV in the ab plane and 4.18 along c, with a root mean square of 4.91. On their own k-mesh, these sums have 0.41 states per eV and atom at the Fermi level.", "The resistivity times λ is 11.3 × 10⁻¹⁶ Ω m² in the ab plane and 17.8 along c, with a harmonic mean of 12.8."]}, "run_times": {"this_property": ["r²SCAN single point with band energies (10 atoms, 324 k-points, bands at 63 k-points): 17 s on 4 vCPUs (AMD EPYC).", "r²SCAN single point with band energies, 15 runs (10 atoms, 324 k-points): from 9 s (bands at 144 k-points) to 27 s (bands at 1,120 k-points) on 16 vCPUs (AMD EPYC), summing to 4.8 min.", "BoltzTraP2, band interpolation and Boltzmann transport, 5 runs (10 atoms): from 5 s (8 bands, 63 irreducible k-points) to 42 s (9 bands, 2,240 irreducible k-points) on 4 vCPUs (AMD EPYC), summing to 72 s.", "BoltzTraP2, band interpolation and Boltzmann transport (10 atoms, 9 bands, 6,045 irreducible k-points): 3.4 min on 32 vCPUs (AMD EPYC).", "Together these used 3.2 vCPU-hours."]}}